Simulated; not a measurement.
{"formula": "Bi2FeHfO6", "space_group": "P2_1/c", "property": "magnetic ground state among collinear orders", "method": {"name": "r²SCAN+U (U = 2.5 eV on Fe)", "program": "dft", "known_error": "On oxides and halides with a U in our tests, it told rightly whether a magnet has a net moment or is an antiferromagnet in 158 of 184, missed measured ordered moments by 0.3 μB on average, and gave an order to 10 of 11 that really have none. Its competing phases and elements may have used any of our builds. Put on one zero, their energies agreed within 0.13 meV per atom in nine of ten, but about one magnetic run in fifty ended in another state."}, "notes": ["The moments are spins alone, and a site's is that within a sphere whose radius is about 0.4 of its atom's shortest bond.", "A label such as O3 counts that element's sites, in the structure's order.", "The values with spin–orbit coupling rest on a further run, with no atom moved and the spins started along c. All the others leave it out.", "In our tests on oxides, the gap in r²SCAN with a U missed measured ones by 0.5 eV on average, and was about as often too wide as too narrow.", "With spin–orbit coupling a gap in r²SCAN+U is usually too narrow, so it needn't be nearer the real one than the gap without."], "caution": "Some of these results are doubtful; see the notes after them.", "values": {"magnetic_order": "antiferromagnetic", "kind_of_order_is_decided_in_this_method": true, "net_moment_μB_per_formula_unit": 0.0, "site_moments_μB": {"Fe": [3.46, -3.46], "O3": [0.03, -0.03]}, "with_spin_orbit": {"sizes_of_spin_moments_μB": {"Fe": 3.46}}, "without_it_on_the_same_k_points": {"sizes_of_spin_moments_μB": {"Fe": 3.46}}, "list_of_orders": [{"order": "the ground state's order (spins opposed in none of the Fe–Fe pairs at 5.58 Å, half at 5.65 Å and all at 6.02 Å)", "energy_meV_per_magnetic_atom": -1.3}, {"order": "spins opposed in all of the Fe–Fe pairs at 5.58 Å, all at 5.65 Å and none at 6.02 Å", "energy_meV_per_magnetic_atom": -1.1}, {"order": "spins opposed in all of the Fe–Fe pairs at 5.58 Å, none at 5.65 Å and none at 6.02 Å", "energy_meV_per_magnetic_atom": -1.0}, {"order": "spins opposed in all of the Fe–Fe pairs at 5.58 Å, half at 5.65 Å and none at 6.02 Å", "energy_meV_per_magnetic_atom": -0.6}, {"order": "parallel spins", "energy_meV_per_magnetic_atom": 0}]}, "structure": {"cell": {"a": 5.578, "b": 6.016, "c": 9.561, "beta": 124.68}, "sites": [["Bi", "4e", 0.2399, 0.043, 0.7521], ["Fe", "2a", 0, 0, 0], ["Hf", "2d", 0.5, 0, 0.5], ["O", "4e", 0.1319, 0.1743, 0.4467], ["O", "4e", 0.2778, 0.6982, 0.444], ["O", "4e", 0.3688, 0.0368, 0.2474]], "relaxed_in": "r²SCAN+U (U = 2.5 eV on Fe)", "starting_structure": "a calculated one from the Alexandria database"}, "ground_state": {"method": "r²SCAN+U", "program": "dft", "energy_above_hull_meV_per_atom": 71}, "notes_on_the_results": {"notes": ["By their coarse meshes of k-points, the list's energies can be several meV off.", "Spins are parallel out to 5.58 Å, and opposed in half of the Fe–Fe pairs at 5.65 Å and in half at 5.72 Å. The spins form alternating (011) layers, 4.8 Å apart.", "This is the lowest state found from nine collinear starts. The list's distances and energies, per Fe, are from rougher runs with fewer k-points, on the structure relaxed from parallel spins. With the full k-points, and relaxed only where that promised a gain, this state lies 1.2 meV per Fe below parallel spins. Relaxing this order promised next to no gain, so its structure is the one to which the parallel start relaxed. The list leaves out further states, from −0.4 up.", "The electrons with a U may settle in several states, and this is the lowest that a search found in this cell.", "The ground state's band edges weren't searched for again with spin–orbit coupling, so its gap with that may be too wide."]}}